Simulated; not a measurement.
{"formula": "C18H26N2O10P2", "space_group": "P-1", "property": "orbital make-up of the electronic states", "method": {"name": "r²SCAN+rVV10, with Löwdin's projections of the states", "program": "our DFT code", "known_error": "In our tests on 61 crystals, our DFT code and VASP agreed within 0.05 eV on a centre and 1 point on a share nine times in ten, but another choice of orbitals often changes a share by 10 to 60% of itself, and typically moves a centre by 0.1 eV, or by 0.3 for an early metal's d and 0.7 for a metal's p."}, "notes": ["Our DFT code projects the states on free atoms' orbitals, made orthogonal by Löwdin's method, and our own script averages over energy, so counts and shares are approximate.", "A shell's centre is the mean energy of the middle 80% of its filled states, over all its element's atoms, and its marks are the means around their 10% and 90% points. Its count includes its share of the bonds, so a formally empty shell has one too.", "Energies are from the valence-band top, and states are counted down to −12 eV. A shell may have gaps between its marks, so its centre is a mean and needn't be a level. Weight in a distant band can pull a mark far out, and the centre too.", "The shares of the highest filled and the lowest empty state are means over any states that are degenerate with them. Those within 0.3 eV can differ, since a flatter band nearby can outweigh that state.", "The rest of the states lies in shells that aren't named, such as most elements' outer s, or in no orbital, as between the atoms.", "The remaining notes are on the crystal's structure and ground state.", "In a crystal of molecules, the gap in r²SCAN+rVV10 was typically 35 to 45% narrower than by G₀W₀ in our tests."], "caution": "Some of these results are doubtful; see the notes after them.", "structure": {"cell": {"a": 7.482, "b": 8.622, "c": 8.642, "alpha": 72.52, "beta": 74.46, "gamma": 88.53}, "sites": [["C", "2i", -0.0115, 0.4756, 0.2655], ["C", "2i", 0.0077, 0.3107, 0.3041], ["C", "2i", 0.0974, 0.9736, 0.5067], ["C", "2i", 0.1087, 0.7933, 0.5474], ["C", "2i", 0.2368, 0.7239, 0.4412], ["C", "2i", 0.2508, 0.5574, 0.4852], ["C", "2i", 0.3021, 0.7849, 0.9112], ["C", "2i", 0.39, 0.6512, 0.842], ["C", "2i", 0.4005, 0.9522, 0.8202], ["H", "2i", 0.0708, 0.5618, 0.1513], ["H", "2i", 0.0732, 0.9672, 0.125], ["H", "2i", 0.1109, 0.2639, 0.2176], ["H", "2i", 0.1463, 0.3362, 0.672], ["H", "2i", 0.1276, 0.0124, 0.6072], ["H", "2i", 0.1564, 0.7843, 0.9084], ["H", "2i", 0.202, 0.0344, 0.3896], ["H", "2i", 0.3003, 0.7499, 0.0442], ["H", "2i", 0.3292, 0.7977, 0.3241], ["H", "2i", 0.3485, 0.4964, 0.4085], ["H", "2i", 0.3579, 0.4127, 0.8924], ["H", "2i", 0.4239, 0.9822, 0.6836], ["H", "2i", 0.4636, 0.0468, 0.1559], ["P", "2i", 0.2713, 0.1119, 0.8863], ["O", "2i", 0.1098, 0.1458, 0.806], ["O", "2i", 0.1891, 0.0424, 0.0853], ["O", "2i", 0.3093, 0.5069, 0.9384], ["O", "2i", 0.4021, 0.2567, 0.8468], ["O", "2i", 0.4836, 0.3264, 0.2865], ["N", "2i", 0.1382, 0.4627, 0.63]], "relaxed_in": "r²SCAN+rVV10", "starting_structure": "a measured one from the Crystallography Open Database"}, "values": {"filled_shells": {"C 2p": {"electrons_per_atom": 2.8, "centre_eV": -4.55, "lower_mark_eV": -9.1, "upper_mark_eV": -1.3}, "H 1s": {"electrons_per_atom": 0.6, "centre_eV": -5.43, "lower_mark_eV": -9.9, "upper_mark_eV": -2.3}, "P 3p": {"electrons_per_atom": 1.3, "centre_eV": -5.01, "lower_mark_eV": -9.4, "upper_mark_eV": -2.4}, "O 2p": {"electrons_per_atom": 4.9, "centre_eV": -2.72, "lower_mark_eV": -7.1, "upper_mark_eV": -0.4}, "N 2p": {"electrons_per_atom": 3.5, "centre_eV": -6.39, "lower_mark_eV": -10.7, "upper_mark_eV": -2.0}}, "shares_within_0.3_eV_of_the_valence_band_top_percent": {"O 2p": 82, "C 2p": 13, "H 1s": 2, "the rest": 3}, "shares_within_0.3_eV_of_the_conduction_band_bottom_percent": {"C 2p": 70, "N 2p": 23, "H 1s": 2, "the rest": 4}, "shares_of_the_highest_filled_state_percent": {"O 2p": 76, "C 2p": 18, "H 1s": 2, "the rest": 4}, "shares_of_the_lowest_empty_state_percent": {"C 2p": 69, "N 2p": 24, "H 1s": 2, "the rest": 4}}, "ground_state": {"method": "r²SCAN+rVV10", "program": "our DFT code", "energy_above_hull_meV_per_atom": 146, "magnetic_order": "none"}, "notes_on_the_results": {"notes": ["What a shell has below the lowest energy that is counted, as in the 2s bands of N, O and F, is left out, so its count can be short. That limit may run through a band here, so the marks and centres of N 2p may depend on it."]}, "run_times": {"this_property": ["Our DFT code, r²SCAN+rVV10 single point with density of states (58 atoms, 48 k-points, 392-point k-mesh for the density of states): 1.9 min on 16 vCPUs (AMD EPYC)."]}}